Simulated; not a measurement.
{"formula": "Rb2NaCdCl5", "space_group": "Cmc2_1", "property": "relaxed structure and formation energy", "method": {"name": "r²SCAN+rVV10", "program": "dft"}, "notes": ["A learned potential took the relaxation's first steps, and DFT finished it. No distortion of lower symmetry was looked for, except any that an order of spins or orbitals brings, so the crystal may be unstable against one.", "The hull is built from a list of measured and predicted phases of these elements, in the same method. Most of those were relaxed by a learned potential and then loosely by DFT, which in a few left the potential's cell as it was.", "A label such as Rb1 counts that element's sites, in the structure's order.", "The formation energy is relative to bcc Rb, bcc Na, hcp Cd and Cl₂ molecules.", "Our list of phases has no other structure of this formula, so none was compared.", "The gap of a halide in r²SCAN+rVV10 is typically 25 to 35% too narrow, by our tests."], "caution": "Some of these results are doubtful; see the notes after them.", "structure": {"cell": {"a": 4.147, "b": 17.713, "c": 13.768}, "sites": [["Rb", "4a", 0, 0.1004, 0], ["Rb", "4a", 0, 0.1418, 0.3826], ["Na", "4a", 0, 0.4699, 0.2233], ["Cd", "4a", 0, 0.2121, 0.6639], ["Cl", "4a", 0, 0.0693, 0.6203], ["Cl", "4a", 0, 0.2761, 0.0368], ["Cl", "4a", 0, 0.3125, 0.2889], ["Cl", "4a", 0, 0.357, 0.6865], ["Cl", "4a", 0, 0.4918, 0.9025]], "relaxed_in": "r²SCAN+rVV10", "before_relaxation": {"source": "a calculated one from the Alexandria database", "space_group": "Cmc2_1", "cell": {"a": 4.233, "b": 18.249, "c": 14.521}, "sites": [["Rb", "4a", 0, 0.0895, 0], ["Rb", "4a", 0, 0.139, 0.3629], ["Na", "4a", 0, 0.4468, 0.2103], ["Cd", "4a", 0, 0.222, 0.6349], ["Cl", "4a", 0, 0.0788, 0.6028], ["Cl", "4a", 0, 0.2676, 0.011], ["Cl", "4a", 0, 0.2993, 0.2538], ["Cl", "4a", 0, 0.3617, 0.6675], ["Cl", "4a", 0, 0.4985, 0.8768]]}}, "values": {"formation_energy_eV_per_atom": -1.955, "energy_above_hull_meV_per_atom": 52, "cohesive_energy_eV_per_atom": 3.14, "band_gap_eV": 4.06, "gap_is_direct": true, "least_direct_gap_eV": 4.06, "density_g_per_cm3": 3.18, "volume_Å3_per_atom": 28.09, "magnetic_order": "none", "dimensions_of_bonding": 3, "is_polar": true, "nearest_neighbours_Å": {"Na–Cl": 2.56, "Cd–Cl": 2.58, "Rb–Cl": 3.13}, "neighbours": {"Rb1": "8 Cl (6 at 3.13 to 3.43 and 2 at 3.89 Å)", "Rb2": "8 Cl at 3.16 to 3.51 Å", "Na": "5 Cl (3 at 2.56 to 2.61 and 2 at 2.93 to 3.11 Å) [distorted NaCl₅ trigonal bipyramid]", "Cd": "6 Cl at 2.58 to 2.73 Å [CdCl₆ octahedron, angles 81 to 99°]", "Cl1": "1 Cd at 2.60 Å, 2 Na at 2.61 Å and 2 Rb at 3.43 and 3.51 Å", "Cl2": "2 Cd at 2.72 Å (99° apart) and 3 Rb (1 at 3.15 and 2 at 3.30 Å)", "Cl3": "2 Cd at 2.73 Å, 1 Na at 2.93 Å and 3 Rb (1 at 3.29 and 2 at 3.89 Å)", "Cl4": "1 Cd at 2.58 Å, 1 Na at 3.11 Å and 4 Rb (2 at 3.39 and 2 at 3.40 Å)", "Cl5": "1 Na at 2.56 Å and 4 Rb (2 at 3.13 and 2 at 3.16 Å)"}, "shortest_distances_of_other_pairs_Å": {"Na–Cd": 3.92}, "lowest_mixture_of_other_formulas": [{"formula": "Rb4CdCl6", "space_group": "R-3c", "share_of_atoms": 0.407, "formation_energy_eV_per_atom": -2.092, "structure_is_from": "the Materials Project"}, {"formula": "RbCdCl3", "space_group": "Pnma", "share_of_atoms": 0.37, "formation_energy_eV_per_atom": -1.829, "structure_is_from": "the Materials Project"}, {"formula": "NaCl", "space_group": "Fm-3m", "share_of_atoms": 0.222, "formation_energy_eV_per_atom": -2.147, "structure_is_from": "the Materials Project"}], "energy_above_that_mixture_meV_per_atom": 52}, "notes_on_the_results": {"notes": ["The crystal's relaxation moved far from the starting structure.", "Through its 5 Cl, Na shares edges with 2 Cd, and corners with 2 Na (Na–Cl–Na 105°) and 1 Cd. Through its 6 Cl, Cd shares edges with 2 Na and 2 Cd, and a corner with 1 Na. That count leaves out Rb.", "No moments survive from a start with parallel spins.", "The band gap is direct, at Γ. The valence bands are as high at the zone-boundary point k = (0, 1, 0), to within 0.01 eV. Here k is in the reciprocal axes of the conventional cell."], "on_the_method": {"known_error": "On compounds with a large volume per atom in our tests, it missed measured formation enthalpies by 0.06 eV per atom and volumes by 1.7% on average. Its competing phases and elements may have used any of our builds. Put on one zero, their energies agreed within 0.13 meV per atom in nine of ten, but about one magnetic run in fifty ended in another state."}}, "run_times": {"relaxation_and_ground_state": ["The learned potential PET-MAD, first guess at the structure, which DFT may not use (18 atoms): 12 s on 4 vCPUs (AMD EPYC).", "r²SCAN+rVV10 single point (18 atoms, 20 k-points, spin-polarised): 38 s on 4 vCPUs (Intel Xeon).", "r²SCAN+rVV10 single point (18 atoms, 96 k-points): 15 s on 16 vCPUs (Intel Xeon).", "r²SCAN+rVV10 relaxation (18 atoms, 20 k-points, 6 steps): 36 s on 16 vCPUs (Intel Xeon).", "r²SCAN+rVV10 single point with band energies (18 atoms, 20 k-points, bands at 54 k-points): 40 s on 16 vCPUs (Intel Xeon).", "r²SCAN+rVV10 single point with band energies (18 atoms, 20 k-points, bands at 11 k-points): 38 s on 4 vCPUs (Intel Xeon).", "Together these used 30 vCPU-minutes."]}}